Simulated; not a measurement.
{"material": "ZrB₁₂ on GaN(10-10)", "family": "contacts to nitride semiconductors", "design": {"semiconductor": "GaN", "face": "(10-10)", "contact": "ZrB12"}, "name": "ZrB₁₂ on GaN(10-10)", "semiconductor": "GaN", "semiconductor_face": "(10-10)", "contact": "ZrB12", "contact_structure": "relaxed from COD 8100741", "contact_space_group": "Fm-3m", "spin": "none, so any magnetic order is left out", "terminating_element": null, "segregated_element": null, "method": "Periodic cells of alternating semiconductor and contact, each with two interfaces and its own orientation of the contact, which takes the strain. The learned potential PET-MAD chose each cell's endings and arrangement. Our DFT code then relaxed all but the semiconductor's middle in r²SCAN (PAW, 480 eV). A barrier joins r²SCAN's Fermi level to the bulk's HSE06 band edges through the electrostatic potential in that middle, with spin–orbit coupling in the valence edge. It and the interface energy are means of the cell's two interfaces. The interface energy is against the bulk semiconductor and the strained contact, whose strain energy is the learned potential's, at the chemical potentials given, which are in the middle of any range that is left free, and against the pure element for any added atoms. That with no reservoir has each cell at the potentials that favour it least, of those that the two crystals allow. A relaxation has settled once its forces are under 0.12 eV/Å and the next step promises under 0.03 eV, or once they are under 0.35 eV/Å and two steps have gained under 0.03 eV.", "check_against_measurements": {"summary": "This method failed its comparison with measurements on such contacts. Against published electron barriers of 13 contacts on GaN and AlN, it was 1.16 eV off (root mean square), though studies of n-type and p-type layers differ by more than that among themselves. Within one study, the difference between two contacts was 1.00 eV off, which is worse than the 0.42 eV of predicting none. AlGaN₂, BN, most compounds and interface energies are unchecked. That comparison came before the search was made to favour stoichiometric faces, and a rerun of most of its cases was still worse than predicting none. The calculated gaps of GaN and AlN are 3.15 and 5.61 eV, against a measured 3.43 (Liu et al., MRS Proceedings) and 6.02 (Physical Review B 82, 075208, 2010). So these values are this method's, and aren't known to be a real contact's.", "properties": {}}, "notes": ["with one cell, the barrier is that of the arrangement found, and another search could give a different one", "every interface is clean and at 0 K; the search lets the outer 3 to 4 Å of each crystal mix, which for a reactive metal can take up most or all of the contact, as that may be only 11 Å thick", "the search is short and can miss the lowest arrangement, and the barriers have no image lowering or band bending", "the k-mesh is shifted to leave out the zone's centre, so states at a band's very edge aren't sampled; a negative barrier means that the Fermi level lies in the band, and its size is rough", "VASP supplied the band edges' small steps from the k-mesh to the true extrema, and the spin–orbit shift", "in choosing the cells, any more or less N than a stoichiometric face has was priced at whichever end of the semiconductor's range of chemical potentials favours it least"], "electron_barrier_eV": 0.55, "hole_barrier_eV": 2.61, "hse06_band_gap_eV": 3.15, "interface_energy_J_per_m2": 1.78, "interface_energy_with_no_reservoir_J_per_m2": 2.02, "values_are": "means over the cells", "cells_without_a_result": 0, "barrier_standard_error_eV": 0.27, "barrier_standard_error_is": "from the 0.27 eV by which such a contact's cells usually scatter", "chemical_potentials_against_the_elements_eV": {"Ga": -0.65, "N": -0.65, "Zr": -1.48, "B": -0.12}, "cells": [{"contact_face": "(111)", "contact_strains_percent": [5.7, -0.6], "area_angstrom2": 49.7, "formula": "B84Ga54N54Zr8", "electron_barrier_eV": 0.55, "hole_barrier_eV": 2.61, "interface_energy_J_per_m2": 1.78, "k_mesh": [6, 4, 1], "largest_force_eV_per_angstrom": 0.123, "relaxation_settled": true, "thickest_mixed_layer_angstrom": 0.0, "contact_atoms": 92, "contact_atoms_over_3.6_angstrom_from_the_semiconductors": 63, "structure_from_the_learned_potential": {"lattice_angstrom": [[0.0, 5.194, 0.0], [-9.565, 0.0, 0.0], [-3.831, 0.255, 40.467]], "species": ["B", "B", "B", "B", "B", "B", "B", "B", "B", "B", "B", "B", "B", "B", "B", "B", "B", "B", "Zr", "Zr", "B", "B", "B", "B", "B", "B", "B", "N", "N", "Ga", "Ga", "Ga", "N", "Ga", "Ga", "N", "N", "N", "Ga", "N", "N", "Ga", "N", "Ga", "Ga", "Ga", "N", "Ga", "Ga", "N", "N", "N", "N", "N", "Ga", "Ga", "Ga", "Ga", "N", "Ga", "N", "Ga", "N", "Ga", "N", "Ga", "N", "Ga", "N", "Ga", "N", "Ga", "N", "Ga", "N", "Ga", "N", "Ga", "N", "Ga", "N", "Ga", "N", "Ga", "N", "Ga", "N", "Ga", "N", "Ga", "N", "Ga", "N", "Ga", "N", "Ga", "N", "Ga", "N", "Ga", "N", "Ga", "N", "Ga", "N", "Ga", "Ga", "Ga", "N", "N", "N", "N", "Ga", "N", "Ga", "N", "Ga", "Ga", "Ga", "N", "N", "Ga", "N", "N", "N", "Ga", "Ga", "Ga", "N", "Ga", "Ga", "N", "N", "N", "Ga", "B", "B", "B", "B", "B", "Zr", "Zr", "B", "B", "B", "B", "B", "B", "B", "B", "B", "B", "B", "B", "B", "B", "B", "B", "B", "B", "B", "B", "B", "B", "B", "B", "Zr", "Zr", "B", "B", "B", "B", "B", "B", "B", "B", "B", "B", "B", "B", "B", "B", "B", "B", "B", "B", "B", "B", "B", "B", "B", "B", "Zr", "Zr", "B", "B", "B", "B", "B", "B"], "cartesian_positions_angstrom": [[-3.12, 4.816, -16.239], [-3.121, 3.01, -16.196], [-4.733, 0.461, -16.192], [-1.59, 0.453, -16.174], [-4.739, 2.156, -16.156], [-7.902, 0.423, -16.131], [-6.358, 4.757, -16.154], [-1.557, 2.212, -16.104], [0.013, 3.163, -16.084], [-0.005, 4.869, -15.986], [-6.379, 2.984, -15.947], [-7.958, 2.15, -15.781], [-4.136, 4.77, -14.791], [-4.092, 2.98, -14.713], [-5.674, 3.92, -14.651], [-1.07, 1.136, -14.648], [-8.644, 0.765, -14.591], [-9.283, 2.448, -14.494], [-1.844, 3.881, -14.355], [-5.859, 1.267, -14.157], [-3.512, 2.12, -13.292], [-3.813, 0.306, -13.287], [-2.16, 0.883, -13.2], [-7.853, 5.099, -13.112], [-9.308, 3.57, -13.063], [-6.243, 4.305, -13.062], [-9.511, 0.052, -12.303], [-4.983, 5.047, -12.292], [-1.237, 0.689, -11.958], [-7.809, 2.63, -11.932], [-4.805, 2.947, -11.925], [-1.278, 2.669, -11.865], [-8.261, 0.626, -11.807], [-4.836, 5.184, -10.221], [-1.593, 5.194, -10.095], [-1.583, 3.242, -10.072], [-7.946, 3.209, -10.065], [-4.795, 3.234, -10.045], [-7.982, 5.148, -10.011], [-3.23, 0.633, -9.31], [-6.364, 0.63, -9.226], [-3.194, 2.584, -9.199], [-0.02, 0.628, -9.148], [-6.37, 2.576, -9.146], [-9.543, 2.575, -9.14], [-3.203, 5.184, -7.389], [-3.185, 3.228, -7.376], [-6.367, 5.182, -7.347], [-0.01, 5.182, -7.31], [-6.374, 3.23, -7.335], [-9.561, 3.23, -7.331], [-4.776, 0.637, -6.457], [-1.621, 0.635, -6.452], [-7.963, 0.634, -6.441], [-1.6, 2.592, -6.427], [-4.773, 2.595, -6.427], [-7.966, 2.59, -6.412], [-4.78, 0.001, -4.595], [-4.781, 3.239, -4.605], [-1.6, -0.0, -4.593], [-1.596, 3.238, -4.604], [-7.968, -0.001, -4.587], [-7.971, 3.24, -4.594], [-6.377, 2.599, -3.682], [-6.377, 0.642, -3.682], [-3.188, 2.599, -3.682], [-3.188, 0.642, -3.682], [0.0, 2.599, -3.682], [0.0, 0.642, -3.682], [-3.188, 0.002, -1.841], [-3.188, 3.239, -1.841], [0.0, 0.002, -1.841], [0.0, 3.239, -1.841], [-6.377, 0.002, -1.841], [-6.377, 3.239, -1.841], [-4.783, 2.599, -0.92], [-4.783, 0.642, -0.92], [-1.594, 2.599, -0.92], [-1.594, 0.642, -0.92], [-7.971, 2.599, -0.92], [-7.971, 0.642, -0.92], [-1.594, 0.002, 0.92], [-1.594, 3.239, 0.92], [-7.971, 0.002, 0.92], [-7.971, 3.239, 0.92], [-4.783, 0.002, 0.92], [-4.783, 3.239, 0.92], [-3.188, 2.599, 1.841], [-3.188, 0.642, 1.841], [0.0, 2.599, 1.841], [0.0, 0.642, 1.841], [-6.377, 2.599, 1.841], [-6.377, 0.642, 1.841], [0.0, 0.002, 3.682], [0.0, 3.239, 3.682], [-6.377, 0.002, 3.682], [-6.377, 3.239, 3.682], [-3.188, 0.002, 3.682], [-3.188, 3.239, 3.682], [-1.588, 2.6, 4.595], [-1.587, 0.644, 4.606], [-7.975, 2.599, 4.595], [-7.974, 0.642, 4.607], [-4.784, 2.598, 4.581], [-4.788, 0.645, 4.595], [-4.801, 5.195, 6.413], [-7.983, 5.19, 6.428], [-1.565, 5.196, 6.429], [-4.789, 3.24, 6.431], [-7.986, 3.235, 6.454], [-1.57, 3.238, 6.458], [-3.188, 0.653, 7.286], [-3.185, 2.602, 7.313], [-6.4, 0.638, 7.361], [-6.381, 2.593, 7.327], [-9.546, 0.628, 7.415], [-9.559, 2.589, 7.397], [-3.179, 5.198, 9.07], [-6.429, 5.18, 9.177], [-3.182, 3.257, 9.169], [-6.386, 3.234, 9.18], [-9.536, 5.174, 9.256], [-9.546, 3.218, 9.303], [-4.794, 0.683, 9.951], [-1.615, 0.653, 10.012], [-4.774, 2.636, 10.039], [-1.625, 2.597, 10.141], [-7.928, 2.559, 10.148], [-7.958, 0.594, 10.285], [-4.634, 0.117, 11.715], [-1.894, 5.27, 11.805], [-1.948, 3.217, 11.986], [-7.494, 3.132, 11.964], [-4.781, 3.212, 12.003], [-7.856, 5.197, 12.18], [-6.132, 2.842, 12.578], [-3.351, 2.747, 12.805], [-0.69, 3.797, 12.819], [-8.682, 3.05, 12.911], [-3.34, 0.959, 13.075], [-1.134, 1.817, 13.968], [-5.305, 4.569, 14.156], [-7.45, 0.787, 14.202], [-6.357, 2.282, 14.22], [-3.008, 3.495, 14.418], [-1.387, 4.233, 14.415], [-2.945, 0.092, 14.49], [-8.145, 2.38, 14.407], [-8.747, 0.941, 15.549], [-7.128, 3.374, 15.606], [-0.745, 0.077, 15.712], [-7.135, 5.096, 15.671], [-2.394, 2.644, 15.891], [-5.519, 2.66, 15.708], [-5.566, 0.938, 16.117], [-4.003, 3.496, 15.875], [-2.362, 0.941, 15.924], [-3.986, 0.111, 15.999], [-0.766, 3.51, 15.944], [-8.815, 2.666, 15.956], [-6.857, 0.602, 17.265], [-1.826, 3.446, 17.36], [-8.247, 1.669, 17.254], [-3.391, 4.322, 17.347], [-6.435, 2.33, 17.16], [-1.743, 5.19, 17.283], [-3.626, 1.747, 18.073], [-8.971, 4.311, 18.083], [-6.24, 4.948, 18.632], [-1.271, 2.575, 18.694], [-5.917, 3.216, 18.56], [-1.249, 0.809, 18.675], [-4.457, 4.306, 18.679], [-9.243, 1.676, 18.65], [-7.122, 5.171, 20.139], [-2.336, 2.576, 20.134], [-5.491, 0.764, 20.061], [-0.722, 3.432, 20.135], [-5.486, 2.466, 20.097], [-0.729, 5.123, 20.121], [-7.086, 3.426, 19.923], [-2.34, 0.793, 20.128], [-3.879, 3.381, 20.123], [-8.668, 0.803, 20.118], [-3.876, 5.152, 20.113], [-8.646, 2.594, 20.05], [-4.916, 3.323, 21.564], [-0.161, 0.768, 21.555], [-6.524, 4.175, 21.491], [-1.748, 1.694, 21.583], [-4.905, 5.106, 21.564], [-0.134, 2.532, 21.552], [-2.371, 4.314, 22.103], [-7.281, 1.573, 22.177], [-4.31, 2.542, 22.932], [-9.141, 5.081, 22.862], [-4.3, 0.752, 22.925], [-9.217, 3.332, 22.945], [-2.744, 1.693, 22.981], [-7.571, 4.15, 22.843]]}, "structure_relaxed_in_r2scan": {"lattice_angstrom": [[0.0, 5.194, 0.0], [-9.565, 0.0, 0.0], [-3.934, 0.188, 40.499]], "species": ["B", "B", "B", "B", "B", "B", "B", "B", "B", "B", "B", "B", "B", "B", "B", "B", "B", "B", "Zr", "Zr", "B", "B", "B", "B", "B", "B", "B", "N", "N", "Ga", "Ga", "Ga", "N", "Ga", "Ga", "N", "N", "N", "Ga", "N", "N", "Ga", "N", "Ga", "Ga", "Ga", "N", "Ga", "Ga", "N", "N", "N", "N", "N", "Ga", "Ga", "Ga", "Ga", "N", "Ga", "N", "Ga", "N", "Ga", "N", "Ga", "N", "Ga", "N", "Ga", "N", "Ga", "N", "Ga", "N", "Ga", "N", "Ga", "N", "Ga", "N", "Ga", "N", "Ga", "N", "Ga", "N", "Ga", "N", "Ga", "N", "Ga", "N", "Ga", "N", "Ga", "N", "Ga", "N", "Ga", "N", "Ga", "N", "Ga", "N", "Ga", "Ga", "Ga", "N", "N", "N", "N", "Ga", "N", "Ga", "N", "Ga", "Ga", "Ga", "N", "N", "Ga", "N", "N", "N", "Ga", "Ga", "Ga", "N", "Ga", "Ga", "N", "N", "N", "Ga", "B", "B", "B", "B", "B", "Zr", "Zr", "B", "B", "B", "B", "B", "B", "B", "B", "B", "B", "B", "B", "B", "B", "B", "B", "B", "B", "B", "B", "B", "B", "B", "B", "Zr", "Zr", "B", "B", "B", "B", "B", "B", "B", "B", "B", "B", "B", "B", "B", "B", "B", "B", "B", "B", "B", "B", "B", "B", "B", "B", "Zr", "Zr", "B", "B", "B", "B", "B", "B"], "cartesian_positions_angstrom": [[-3.112, 4.824, -16.245], [-3.125, 3.019, -16.221], [-4.715, 0.476, -16.218], [-1.563, 0.455, -16.185], [-4.742, 2.169, -16.188], [-7.864, 0.456, -16.104], [-6.334, 4.787, -16.159], [-1.575, 2.217, -16.144], [0.01, 3.171, -16.104], [0.034, 4.875, -16.05], [-6.399, 3.017, -16.035], [-7.967, 2.174, -15.816], [-4.135, 4.785, -14.803], [-4.101, 3.0, -14.734], [-5.675, 3.916, -14.683], [-1.066, 1.176, -14.664], [-8.621, 0.798, -14.58], [-9.246, 2.469, -14.489], [-1.854, 3.861, -14.368], [-5.894, 1.287, -14.203], [-3.551, 2.116, -13.315], [-3.82, 0.31, -13.294], [-2.147, 0.893, -13.218], [-7.881, 5.088, -13.126], [-9.287, 3.604, -13.063], [-6.263, 4.308, -13.094], [-9.518, 0.106, -12.292], [-4.975, 5.0, -12.292], [-1.236, 0.752, -11.958], [-7.835, 2.65, -11.919], [-4.838, 2.933, -11.928], [-1.296, 2.742, -11.878], [-8.259, 0.643, -11.797], [-4.839, 5.184, -10.241], [-1.587, 5.235, -10.114], [-1.581, 3.283, -10.058], [-7.939, 3.234, -10.028], [-4.804, 3.244, -10.029], [-7.981, 5.166, -10.023], [-3.229, 0.652, -9.304], [-6.362, 0.642, -9.212], [-3.193, 2.605, -9.213], [-0.019, 0.653, -9.138], [-6.371, 2.586, -9.137], [-9.544, 2.602, -9.149], [-3.203, 5.193, -7.41], [-3.187, 3.237, -7.368], [-6.365, 5.186, -7.358], [-0.012, 5.194, -7.322], [-6.373, 3.236, -7.312], [-9.563, 3.242, -7.318], [-4.773, 0.641, -6.453], [-1.624, 0.642, -6.448], [-7.963, 0.64, -6.436], [-1.603, 2.599, -6.434], [-4.771, 2.598, -6.43], [-7.969, 2.596, -6.415], [-4.779, 0.001, -4.604], [-4.779, 3.239, -4.596], [-1.602, 0.001, -4.602], [-1.596, 3.239, -4.597], [-7.969, -0.0, -4.595], [-7.971, 3.24, -4.585], [-6.377, 2.599, -3.682], [-6.377, 0.642, -3.682], [-3.188, 2.599, -3.682], [-3.188, 0.642, -3.682], [0.0, 2.599, -3.682], [0.0, 0.642, -3.682], [-3.188, 0.002, -1.841], [-3.188, 3.239, -1.841], [0.0, 0.002, -1.841], [0.0, 3.239, -1.841], [-6.377, 0.002, -1.841], [-6.377, 3.239, -1.841], [-4.783, 2.599, -0.92], [-4.783, 0.642, -0.92], [-1.594, 2.599, -0.92], [-1.594, 0.642, -0.92], [-7.971, 2.599, -0.92], [-7.971, 0.642, -0.92], [-1.594, 0.002, 0.92], [-1.594, 3.239, 0.92], [-7.971, 0.002, 0.92], [-7.971, 3.239, 0.92], [-4.783, 0.002, 0.92], [-4.783, 3.239, 0.92], [-3.188, 2.599, 1.841], [-3.188, 0.642, 1.841], [0.0, 2.599, 1.841], [0.0, 0.642, 1.841], [-6.377, 2.599, 1.841], [-6.377, 0.642, 1.841], [0.0, 0.002, 3.682], [0.0, 3.239, 3.682], [-6.377, 0.002, 3.682], [-6.377, 3.239, 3.682], [-3.188, 0.002, 3.682], [-3.188, 3.239, 3.682], [-1.588, 2.597, 4.606], [-1.585, 0.64, 4.599], [-7.976, 2.597, 4.605], [-7.975, 0.64, 4.597], [-4.784, 2.597, 4.589], [-4.786, 0.644, 4.584], [-4.794, 5.197, 6.414], [-7.987, 5.193, 6.434], [-1.563, 5.194, 6.439], [-4.787, 3.242, 6.423], [-7.99, 3.236, 6.451], [-1.57, 3.236, 6.454], [-3.182, 0.651, 7.275], [-3.187, 2.599, 7.329], [-6.395, 0.647, 7.326], [-6.381, 2.6, 7.338], [-9.546, 0.628, 7.409], [-9.562, 2.588, 7.418], [-3.173, 5.203, 9.086], [-6.415, 5.206, 9.159], [-3.184, 3.259, 9.159], [-6.388, 3.256, 9.17], [-9.534, 5.173, 9.282], [-9.561, 3.213, 9.303], [-4.774, 0.712, 9.907], [-1.613, 0.638, 10.023], [-4.779, 2.665, 10.061], [-1.644, 2.579, 10.17], [-7.93, 2.573, 10.157], [-7.942, 0.612, 10.238], [-4.836, 0.251, 11.728], [-1.922, 5.212, 11.823], [-2.027, 3.172, 11.997], [-7.527, 3.091, 11.994], [-4.84, 3.061, 12.03], [-7.53, 5.232, 12.137], [-6.162, 2.689, 12.612], [-3.43, 2.669, 12.802], [-0.769, 3.729, 12.859], [-8.701, 3.044, 12.934], [-3.356, 0.882, 13.062], [-1.178, 1.688, 13.984], [-5.379, 4.518, 14.086], [-7.593, 0.691, 14.252], [-6.436, 2.161, 14.25], [-3.105, 3.425, 14.416], [-1.472, 4.137, 14.435], [-3.024, 0.017, 14.488], [-8.196, 2.315, 14.427], [-8.835, 0.846, 15.608], [-7.224, 3.279, 15.672], [-0.833, -0.007, 15.77], [-7.221, 4.994, 15.699], [-2.474, 2.594, 15.877], [-5.609, 2.578, 15.741], [-5.672, 0.847, 16.133], [-4.096, 3.429, 15.89], [-2.465, 0.89, 15.92], [-4.077, 0.045, 16.008], [-0.851, 3.426, 15.949], [-8.903, 2.573, 15.959], [-6.926, 0.534, 17.304], [-1.903, 3.397, 17.367], [-8.338, 1.599, 17.272], [-3.499, 4.253, 17.362], [-6.514, 2.255, 17.186], [-1.88, 5.16, 17.31], [-3.719, 1.688, 17.982], [-9.118, 4.259, 17.922], [-6.368, 4.857, 18.685], [-1.367, 2.531, 18.704], [-6.007, 3.148, 18.58], [-1.358, 0.774, 18.682], [-4.55, 4.241, 18.709], [-9.34, 1.602, 18.658], [-7.173, 5.177, 20.197], [-2.406, 2.549, 20.17], [-5.538, 0.722, 20.046], [-0.784, 3.421, 20.117], [-5.568, 2.429, 20.114], [-0.777, 5.105, 20.1], [-7.178, 3.45, 19.862], [-2.403, 0.757, 20.149], [-3.945, 3.368, 20.191], [-8.723, 0.832, 20.178], [-3.949, 5.134, 20.102], [-8.735, 2.608, 19.995], [-5.044, 3.242, 21.577], [-0.253, 0.727, 21.566], [-6.606, 4.096, 21.495], [-1.828, 1.638, 21.602], [-4.971, 5.018, 21.55], [-0.198, 2.484, 21.514], [-2.253, 4.274, 22.294], [-7.164, 1.5, 22.389], [-4.417, 2.469, 22.942], [-9.249, 5.026, 22.863], [-4.426, 0.683, 22.907], [-9.295, 3.267, 22.912], [-2.842, 1.614, 23.001], [-7.653, 4.1, 22.85]]}}], "notes_on_the_results": {"notes": ["the search could add or remove atoms at the chemical potentials given, as if from a reservoir, and the interface energy includes what that gained; had the two crystals been their only source, with pure elements left over, the same cells would give 2.02 J/m², or less if those elements reacted in turn"]}, "run_times": ["structure search with the learned potential PET-MAD (200 atoms): 688 s on 16 vCPUs (Intel Xeon).", "r²SCAN relaxation in our DFT code (200 atoms): 685 s on 16 vCPUs (AMD EPYC).", "r²SCAN single point in our DFT code (200 atoms): 1,059 s on 16 vCPUs (AMD EPYC)."]}